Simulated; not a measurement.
{"material": "amorphous TiO₂", "defect": "interstitial Pt", "method": "These results are calculated by density functional theory, in the hybrid HSE06 unless a key names another functional. The film is modelled by 6 periodic cells, with no surface, which were chosen from 8 for a low energy and a wide gap. First the learned potential PET-MAD-S 1.6 quenched them from the melt at about 50 K/ps, with springs to keep hot anions from pairing. r²SCAN then aged each by keeping whichever of over 100 local disturbances lowered it, and r²SCAN+rVV10 relaxed it to zero stress. Plain r²SCAN then relaxed its atoms once more. Each site is a random hollow of a cell. The film only relaxes about the defect, and isn't melted or annealed with it, so an impurity that was there during growth may be bonded otherwise. The search can move the defect by a bond or more, and to another place at each charge. Our plane-wave PAW DFT code relaxed each charge at fixed volume and spin, first in r²SCAN (500 eV) from distorted starts and from the neighbouring charges' structures, and then in HSE06 (450 eV) from the best of those, at Γ. Spin–orbit coupling and zero-point motion are left out. Charged cells have Kumagai and Oba's correction, and vertical levels that of Gake et al., both in our own code, with the film's dielectric constants from perturbation theory in r²SCAN, at Γ in one to three of its cells.", "known_error": "In our tests, mostly on vacancies, H and main-group guests in oxides and nitrides, a site's thermodynamic level in HSE06 moved by 0.05 eV in VASP at the same structures (root mean square), by 0.2 in a cell four times as large, and by 0.2 with 60% more starts, which moved a mean of six sites by 0.1. Most hardly moved, and a few by 1 eV or more. Those starts moved HSE06's vertical levels by 0.4 eV, and formation energies in both HSE06 and r²SCAN by 0.2, apart from two sites in Si₃N₄. Where we compared them, HSE06's gaps of such cells lay from about 1.5 eV under measured ones (SiO₂ and AlN) to about 1 over (Nb₂O₅), so whether a level near an edge is in a real film's gap isn't settled.", "check_against_measurements": "In HSE06, eleven vertical levels in amorphous oxides were 0.9 eV from measured absorption, photoemission and detrapping energies (root mean square), which misses our bar of 0.6, though an absorption also has the attraction that these leave out. The error in a change was 1.2 eV, against 2.1 for predicting none. HSE06's thermodynamic levels in two silicate glasses failed against redox potentials in melts: under 80% of pairs were in order, and changes were worse than predicting none. A melt compensates each charge and these cells don't, and the errors follow the defect's charge, by about 1 eV for each unit.", "definitions": "A level is the Fermi level at which two relaxed charges are equal in energy, whatever barrier lies between them. A vertical level keeps the atoms of its first charge, and has no attraction between electron and hole. Each method's edges are its own highest filled and lowest empty levels of the same cell with nothing added. They can be tail states, and they and the film's own traps can lie on the miscoordinated atoms that a fast quench leaves. U is the level at which a charge gains an electron less that at which it loses one. It is given only at sites where every carrier is on or beside the defect, and the spin on the Pt changes in both steps with no bond between anions made or broken, so its mean needn't be the difference of the mean levels. A carrier counts as spread if under about half of it lies in a sphere of 15 atoms' volume. So small a cell can't hold a shallow, hydrogen-like state. A state with no unpaired electron is spin-restricted. Each method has its own state of each charge, which is the lowest that it found, except that one with a spread carrier has to be 0.7 eV lower to count, and one with a carrier trapped elsewhere 0.5 eV. Charges that weren't tried can be lower, as the film itself can trap further carriers. A bond is any contact within 0.45 Å of the covalent radii's sum that no third atom bridges at over 80°. Formation energies have the Fermi level at the method's own valence edge, and exchange atoms with fcc Pt. They leave out what the glass itself gained, where undoing the defect shows a gain. If the Pt held all the change, its formal valence would be the charge. An atom's spin or share is that in its Voronoi cell.", "charges_tried": ["+4", "+3", "+2", "+1", "0", "−1"], "site": "3 of 6", "place_angstrom": [6.86, 5.62, 0.75], "the_host_cells_atoms_by_number_of_bonds_in_r2scan": {"O": {"2": 15, "3": 51, "4": 6}, "Ti": {"5": 11, "6": 23, "7": 2}}, "structure_before_relaxing_made_from_the_r2scan_host": {"lattice_angstrom": [[10.487, 0.106, 0.014], [0.114, 10.981, 0.241], [0.017, 0.239, 10.713]], "positions_angstrom": {"O1": [6.76, 10.45, 10.22], "O2": [5.53, 4.83, 2.28], "O3": [4.77, 5.55, 10.15], "O4": [4.25, 8.07, 8.54], "O5": [6.57, 1.28, 1.33], "O6": [2.35, 3.66, 6.35], "O7": [2.44, 10.53, 4.53], "O8": [7.01, 5.62, 9.1], "O9": [0.89, 9.74, 0.11], "O10": [2.96, 9.18, 2.09], "O11": [5.14, 6.14, 7.32], "O12": [2.54, 11.28, 7.85], "O13": [1.26, 11.02, 2.43], "O14": [10.51, 5.24, 1.99], "O15": [5.25, 8.4, 5.93], "O16": [8.03, 5.24, 6.68], "O17": [10.33, 3.77, 10.89], "O18": [1.51, 1.32, -0.18], "O19": [10.34, 4.93, 7.31], "O20": [3.52, 6.74, 1.22], "O21": [10.3, 7.32, 6.8], "O22": [0.78, 2.41, 7.95], "O23": [7.03, 9.34, 4.1], "O24": [3.74, 6.77, 4.85], "O25": [6.07, 3.58, 7.82], "O26": [4.7, 3.18, 0.64], "O27": [0.74, 2.7, 3.22], "O28": [9.84, 6.08, 9.46], "O29": [2.83, 9.12, 6.83], "O30": [0.33, 7.08, 0.6], "O31": [8.21, 10.33, 1.95], "O32": [8.21, 3.77, 2.57], "O33": [4.35, 1.87, 6.59], "O34": [9.52, 1.55, 1.7], "O35": [2.28, 6.34, 6.64], "O36": [9.49, 0.78, 10.05], "O37": [1.32, 7.17, 3.48], "O38": [3.7, 0.89, 0.93], "O39": [1.83, 5.41, 9.43], "O40": [3.73, 10.24, 10.18], "O41": [3.15, 4.97, 3.31], "O42": [10.23, 10.97, 6.58], "O43": [1.46, 1.49, 5.5], "O44": [0.58, 9.13, 5.17], "O45": [6.75, 1.93, 5.93], "O46": [3.51, 2.12, 3.72], "O47": [2.32, 4.02, 0.86], "O48": [6.95, 8.31, 8.52], "O49": [8.75, 9.08, 10.48], "O50": [0.47, 4.95, 4.96], "O51": [6.54, 6.06, 4.81], "O52": [5.69, 9.83, 1.75], "O53": [7.14, 3.56, 0.11], "O54": [5.52, 7.39, 3.0], "O55": [8.14, 7.61, 2.1], "O56": [1.34, 7.93, 8.83], "O57": [5.59, 1.83, 9.49], "O58": [9.43, 2.62, 5.8], "O59": [5.1, 4.12, 5.14], "O60": [5.49, 11.17, 4.68], "O61": [5.88, 7.73, 0.26], "O62": [5.42, 10.62, 7.65], "O63": [3.34, 3.02, 9.01], "O64": [6.24, 2.22, 3.41], "O65": [7.73, 0.83, 7.91], "O66": [9.6, 9.26, 8.29], "O67": [8.37, 7.79, 5.57], "O68": [8.86, 3.25, 8.81], "O69": [8.22, 0.63, 4.18], "O70": [10.38, 9.05, 2.5], "O71": [9.11, 6.4, 3.88], "O72": [7.87, 10.01, 6.6], "Ti73": [10.1, 7.09, 2.41], "Ti74": [6.88, 0.27, 3.06], "Ti75": [0.61, 5.41, 10.81], "Ti76": [2.98, 2.71, 10.76], "Ti77": [8.49, 1.1, 5.98], "Ti78": [5.48, 0.38, 0.22], "Ti79": [4.95, 5.67, 3.89], "Ti80": [7.42, 7.51, 3.91], "Ti81": [9.43, 6.11, 5.74], "Ti82": [3.8, 7.49, 6.71], "Ti83": [4.58, 8.16, 1.65], "Ti84": [1.9, 1.37, 3.67], "Ti85": [1.07, 6.27, 8.04], "Ti86": [3.83, 9.94, 8.34], "Ti87": [7.85, 9.9, 8.75], "Ti88": [0.51, 3.39, 6.18], "Ti89": [2.47, 10.56, 0.81], "Ti90": [1.44, 9.22, 3.44], "Ti91": [6.04, 1.59, 7.64], "Ti92": [1.59, 10.61, 6.23], "Ti93": [5.01, 2.14, 4.78], "Ti94": [0.11, 8.61, 9.93], "Ti95": [6.15, 4.94, 6.49], "Ti96": [5.8, 7.1, 9.22], "Ti97": [2.7, 2.28, 7.46], "Ti98": [3.92, 4.97, 1.14], "Ti99": [9.79, -0.08, 1.13], "Ti100": [6.17, 9.84, 5.77], "Ti101": [9.58, 9.05, 6.4], "Ti102": [9.91, 3.35, 2.09], "Ti103": [5.78, 3.96, 9.72], "Ti104": [6.61, 3.27, 1.87], "Ti105": [2.11, 5.84, 4.5], "Ti106": [8.69, 4.97, 8.52], "Ti107": [7.34, 8.94, 0.95], "Ti108": [10.29, 2.3, 9.58], "Pt109": [6.86, 5.62, 0.75]}}, "gap_in_hse06_ev": 4.27, "gap_in_r2scan_ev": 3.01, "levels": [{"charges": "+4/+3", "above_valence_edge_in_hse06_ev": 1.7, "below_conduction_edge_in_hse06_ev": 2.57, "above_valence_edge_in_r2scan_ev": 0.96}, {"charges": "+3/+2", "above_valence_edge_in_hse06_ev": 1.59, "below_conduction_edge_in_hse06_ev": 2.68, "above_valence_edge_in_r2scan_ev": 0.91}, {"charges": "+2/+1", "above_valence_edge_in_hse06_ev": 2.92, "below_conduction_edge_in_hse06_ev": 1.35, "above_valence_edge_in_r2scan_ev": 2.18}, {"charges": "+1/0", "above_valence_edge_in_hse06_ev": 2.8, "below_conduction_edge_in_hse06_ev": 1.47, "above_valence_edge_in_r2scan_ev": 1.77}, {"charges": "0/−1", "above_valence_edge_in_hse06_ev": 3.66, "below_conduction_edge_in_hse06_ev": 0.61, "above_valence_edge_in_r2scan_ev": 3.01, "notes_on_hse06": ["Here a carrier lies mainly on the film's atoms beyond the defect's first neighbours at charge −1, in a trap that the film has anyway or that the defect made."]}, {"charges": "+4/+2", "above_valence_edge_in_hse06_ev": 1.65, "below_conduction_edge_in_hse06_ev": 2.62, "above_valence_edge_in_r2scan_ev": 0.94}, {"charges": "+2/0", "above_valence_edge_in_hse06_ev": 2.86, "below_conduction_edge_in_hse06_ev": 1.41, "above_valence_edge_in_r2scan_ev": 1.98}], "vertical_levels": [{"from_charge": "+4", "to_charge": "+3", "above_valence_edge_in_hse06_ev": 3.47, "below_conduction_edge_in_hse06_ev": 0.8}, {"from_charge": "+3", "to_charge": "+4", "above_valence_edge_in_hse06_ev": 0.09, "below_conduction_edge_in_hse06_ev": 4.18}, {"from_charge": "+3", "to_charge": "+2", "above_valence_edge_in_hse06_ev": 3.21, "below_conduction_edge_in_hse06_ev": 1.06}, {"from_charge": "+2", "to_charge": "+3", "above_valence_edge_in_hse06_ev": 0.37, "below_conduction_edge_in_hse06_ev": 3.9}, {"from_charge": "+1", "to_charge": "+2", "above_valence_edge_in_hse06_ev": 1.42, "below_conduction_edge_in_hse06_ev": 2.84}, {"from_charge": "+1", "to_charge": "0", "above_valence_edge_in_hse06_ev": 4.09, "below_conduction_edge_in_hse06_ev": 0.18}, {"from_charge": "0", "to_charge": "+1", "above_valence_edge_in_hse06_ev": 1.69, "below_conduction_edge_in_hse06_ev": 2.58}], "u_by_charge_in_hse06_ev": {"+3": -0.11, "+2": 1.33, "+1": -0.13}, "states_in_hse06": [{"charge": "+4", "unpaired_electrons": 0, "carriers": "on or beside the defect", "lowest_of_the_charges_tried_at_fermi_levels": "below 1.65 eV", "formation_energy_in_r2scan_ev": -3.36, "correction_included_in_hse06_ev": 1.99, "bonds_of_the_added_Pt": "O at 1.99, O at 2.01, O at 2.02, O at 2.04, O at 2.04, O at 2.06 Å", "other_minima": [{"uncorrected_energy_over_this_in_hse06_ev": 0.1, "unpaired_electrons": 0}, {"uncorrected_energy_over_this_in_hse06_ev": 1.17, "unpaired_electrons": 2}], "unpaired_electrons_tried_in_either_method": [0, 2, 4], "starts": {"HSE06": 4, "r²SCAN": 22}, "largest_force_ev_per_angstrom": 0.02, "relaxed_positions_of_atoms_that_moved_over_0.15_angstrom": {"O1": [7.07, 10.51, 10.4], "O2": [5.26, 4.73, 2.26], "O3": [4.68, 5.48, 9.79], "O4": [4.09, 8.06, 8.41], "O5": [6.63, 1.55, 1.32], "O8": [7.13, 5.88, 8.94], "O9": [0.66, 9.75, 0.23], "O11": [5.22, 6.29, 7.12], "O14": [10.68, 5.2, 2.1], "O15": [5.32, 8.76, 5.78], "O17": [10.4, 3.61, 11.08], "O19": [10.37, 5.02, 7.6], "O20": [3.41, 6.65, 1.06], "O21": [10.12, 7.37, 6.91], "O23": [7.06, 8.95, 3.49], "O26": [4.79, 3.19, 0.44], "O28": [9.41, 5.77, 9.99], "O32": [8.25, 4.01, 2.4], "O33": [4.39, 1.8, 6.46], "O34": [9.22, 1.53, 2.24], "O35": [2.32, 6.5, 6.64], "O36": [9.49, 0.98, 10.41], "O38": [3.83, 0.76, 0.61], "O39": [1.6, 5.54, 9.44], "O40": [3.3, 9.84, 10.19], "O41": [2.98, 4.85, 3.65], "O42": [10.25, 10.94, 6.77], "O46": [3.7, 1.94, 3.69], "O47": [2.41, 3.97, 0.68], "O48": [6.68, 8.42, 8.38], "O49": [8.41, 8.44, 10.42], "O50": [0.34, 5.08, 5.19], "O51": [6.47, 5.98, 4.69], "O52": [5.53, 9.67, 1.43], "O53": [7.03, 4.41, 0.23], "O54": [5.35, 7.22, 2.85], "O55": [8.08, 7.21, 1.81], "O56": [1.15, 8.06, 8.87], "O57": [5.93, 1.98, 9.54], "O60": [5.98, 11.2, 4.38], "O61": [5.96, 7.42, 0.19], "O62": [5.27, 10.85, 8.29], "O63": [3.45, 2.81, 8.88], "O64": [6.64, 2.49, 3.53], "O66": [9.39, 9.34, 8.43], "O67": [8.27, 7.92, 5.43], "O69": [8.45, 0.31, 4.45], "Ti73": [10.29, 7.03, 2.46], "Ti74": [7.54, 0.86, 3.05], "Ti76": [3.06, 2.59, 10.61], "Ti77": [8.54, 1.08, 6.21], "Ti78": [5.71, 0.53, 0.21], "Ti79": [4.74, 5.54, 3.87], "Ti80": [7.38, 7.2, 3.66], "Ti81": [9.29, 6.23, 5.71], "Ti82": [3.94, 7.72, 6.46], "Ti83": [4.42, 8.06, 1.61], "Ti85": [1.12, 6.47, 7.95], "Ti86": [3.68, 9.98, 8.39], "Ti87": [7.66, 9.89, 8.7], "Ti88": [0.44, 3.46, 6.4], "Ti93": [5.2, 1.99, 4.73], "Ti94": [-0.06, 8.63, 10.01], "Ti96": [5.58, 7.16, 8.94], "Ti97": [2.72, 2.23, 7.29], "Ti98": [3.93, 4.96, 0.8], "Ti99": [9.86, -0.02, 1.35], "Ti100": [6.66, 9.66, 5.16], "Ti104": [6.63, 3.46, 1.89], "Ti105": [2.04, 5.85, 4.72], "Ti107": [7.24, 9.02, 1.17], "Pt109": [7.69, 6.35, 0.0]}}, {"charge": "+3", "unpaired_electrons": 1, "carriers": "on or beside the defect", "formation_energy_in_r2scan_ev": -2.4, "correction_included_in_hse06_ev": 1.37, "bonds_of_the_added_Pt": "O at 1.97, O at 2.00, O at 2.06, O at 2.09, O at 2.20 Å", "atoms_with_most_spin": [{"atom": "Pt109", "spin": 0.61}, {"atom": "O3", "spin": 0.33, "from_the_added_atom_angstrom": 2.2, "bonds": "Ti at 1.84, Pt at 2.20, Ti at 2.23, Ti at 2.60 Å"}], "other_minima": [{"uncorrected_energy_over_this_in_hse06_ev": 0.31, "unpaired_electrons": 1}], "unpaired_electrons_tried_in_either_method": [1, 3], "starts": {"HSE06": 3, "r²SCAN": 19}, "largest_force_ev_per_angstrom": 0.008, "relaxed_positions_of_atoms_that_moved_over_0.15_angstrom": {"O2": [5.67, 4.91, 2.18], "O3": [4.7, 5.4, 10.04], "O5": [6.42, 1.18, 1.36], "O6": [2.34, 3.57, 6.48], "O8": [7.32, 6.02, 9.3], "O11": [5.33, 6.26, 7.33], "O13": [1.17, 10.89, 2.29], "O14": [10.35, 5.18, 1.91], "O16": [8.03, 5.3, 6.85], "O17": [10.33, 3.88, 10.69], "O26": [4.55, 3.13, 0.83], "O27": [0.69, 2.53, 2.9], "O28": [9.99, 6.26, 9.4], "O30": [0.49, 7.02, 0.65], "O32": [8.18, 3.45, 2.32], "O34": [9.66, 1.52, 0.97], "O36": [9.41, 0.5, 9.69], "O43": [1.31, 1.5, 5.35], "O48": [7.02, 8.63, 8.52], "O49": [8.93, 9.18, 10.67], "O52": [5.66, 9.7, 1.67], "O53": [6.9, 3.61, 0.0], "O57": [5.51, 1.7, 9.49], "O61": [6.06, 7.54, 0.3], "O63": [3.4, 3.04, 9.19], "Ti76": [2.83, 2.63, 10.9], "Ti78": [5.37, 0.23, 0.18], "Ti87": [8.19, 10.25, 8.94], "Ti94": [0.18, 8.43, 9.89], "Ti96": [5.96, 7.41, 8.96], "Ti97": [2.65, 2.29, 7.64], "Ti98": [3.78, 4.9, 1.35], "Ti99": [9.8, -0.3, 0.9], "Ti102": [9.9, 3.26, 1.83], "Ti103": [5.33, 3.71, 9.67], "Ti104": [6.49, 3.05, 1.86], "Ti108": [10.15, 2.18, 9.63], "Pt109": [6.58, 5.54, 0.4]}}, {"charge": "+2", "unpaired_electrons": 0, "carriers": "on or beside the defect", "lowest_of_the_charges_tried_at_fermi_levels": "above 1.65 eV and below 2.86 eV", "formation_energy_in_r2scan_ev": -1.49, "correction_included_in_hse06_ev": 0.85, "bonds_of_the_added_Pt": "O at 1.96, O at 2.04, O at 2.06, O at 2.28 Å", "other_minima": [{"uncorrected_energy_over_this_in_hse06_ev": 0.37, "unpaired_electrons": 0}], "unpaired_electrons_tried_in_either_method": [0, 2], "starts": {"HSE06": 2, "r²SCAN": 17}, "largest_force_ev_per_angstrom": 0.048, "relaxed_positions_of_atoms_that_moved_over_0.15_angstrom": {"O2": [5.32, 4.73, 2.32], "O3": [4.83, 5.43, 10.02], "O8": [7.35, 6.06, 9.47], "O16": [8.01, 5.35, 6.81], "O27": [0.78, 2.66, 3.01], "O28": [10.02, 6.12, 9.44], "O32": [8.08, 4.06, 2.29], "O34": [9.35, 1.58, 1.78], "O39": [1.95, 5.5, 9.47], "O41": [3.06, 4.91, 3.6], "O48": [6.87, 8.43, 8.46], "O55": [8.07, 7.27, 1.82], "O64": [6.37, 2.32, 3.46], "Ti98": [3.98, 4.98, 0.95], "Ti103": [5.59, 3.71, 9.66], "Ti104": [6.4, 3.18, 1.89], "Ti105": [2.08, 5.88, 4.64], "Pt109": [7.71, 5.3, 0.71]}}, {"charge": "+1", "unpaired_electrons": 1, "carriers": "on or beside the defect", "formation_energy_in_r2scan_ev": 0.7, "correction_included_in_hse06_ev": 0.39, "bonds_of_the_added_Pt": "O at 2.07, O at 2.09, O at 2.29 Å", "atoms_with_most_spin": [{"atom": "Pt109", "spin": 0.74}, {"atom": "O32", "spin": 0.12, "from_the_added_atom_angstrom": 2.3, "bonds": "Ti at 1.85, Ti at 1.90, Pt at 2.29 Å"}], "unpaired_electrons_tried_in_either_method": [1, 3], "starts": {"HSE06": 1, "r²SCAN": 18}, "largest_force_ev_per_angstrom": 0.034, "relaxed_positions_of_atoms_that_moved_over_0.15_angstrom": {"O2": [5.34, 4.73, 2.37], "O14": [10.68, 5.22, 2.03], "O41": [3.07, 4.92, 3.57], "O53": [7.24, 3.85, 0.22], "O55": [8.09, 7.51, 2.0], "O57": [5.76, 1.89, 9.51], "Ti98": [3.98, 4.96, 0.99], "Pt109": [7.77, 5.64, 1.16]}}, {"charge": "0", "unpaired_electrons": 0, "carriers": "on or beside the defect", "lowest_of_the_charges_tried_at_fermi_levels": "above 2.86 eV and below 3.66 eV", "formation_energy_in_r2scan_ev": 2.47, "bonds_of_the_added_Pt": "O at 2.03, O at 2.03, Ti at 2.60 Å", "unpaired_electrons_tried_in_either_method": [0, 2], "starts": {"HSE06": 1, "r²SCAN": 16}, "largest_force_ev_per_angstrom": 0.025, "relaxed_positions_of_atoms_that_moved_over_0.15_angstrom": {"O6": [2.3, 3.52, 6.37], "O8": [7.35, 5.88, 9.31], "O11": [5.35, 6.2, 7.37], "O12": [2.52, 11.3, 7.68], "O13": [1.13, 10.91, 2.29], "O15": [5.4, 8.39, 5.93], "O16": [8.1, 5.29, 6.84], "O17": [10.42, 3.94, 10.66], "O20": [3.6, 6.62, 1.52], "O21": [10.47, 7.33, 6.69], "O27": [0.72, 2.53, 2.85], "O28": [10.12, 6.36, 9.38], "O30": [0.58, 7.04, 0.66], "O32": [8.25, 3.55, 2.4], "O34": [9.63, 1.56, 0.92], "O35": [2.44, 6.29, 6.65], "O36": [9.43, 0.54, 9.62], "O39": [2.03, 5.53, 9.43], "O40": [3.66, 10.34, 10.06], "O41": [3.13, 4.86, 3.63], "O43": [1.28, 1.44, 5.28], "O48": [7.04, 8.56, 8.71], "O49": [8.96, 9.33, 10.66], "O56": [1.47, 8.03, 8.77], "O61": [5.56, 7.97, 0.22], "O70": [10.34, 8.93, 2.42], "Ti75": [0.83, 5.46, 10.82], "Ti85": [1.22, 6.33, 8.06], "Ti87": [8.14, 10.21, 8.89], "Ti94": [0.15, 8.39, 9.89], "Ti96": [5.98, 7.3, 9.22], "Ti98": [4.06, 4.97, 0.99], "Ti99": [9.72, -0.32, 0.85], "Ti102": [9.93, 3.27, 1.79], "Ti103": [5.67, 3.76, 9.72], "Ti106": [8.88, 5.03, 8.63], "Ti108": [10.16, 2.19, 9.62], "Pt109": [7.74, 6.38, 0.45]}}, {"charge": "−1", "unpaired_electrons": 1, "carriers": "some trapped elsewhere in the film", "lowest_of_the_charges_tried_at_fermi_levels": "above 3.66 eV", "formation_energy_in_r2scan_ev": 5.48, "correction_included_in_hse06_ev": -0.29, "bonds_of_the_added_Pt": "O at 2.04, O at 2.04, Ti at 2.59 Å", "atoms_with_most_spin": [{"atom": "Ti73", "spin": 0.85, "from_the_added_atom_angstrom": 3.1, "bonds": "O at 1.96, O at 1.99, O at 2.05, O at 2.07, O at 2.12, O at 2.17 Å"}], "unpaired_electrons_tried_in_either_method": [1], "starts": {"HSE06": 2, "r²SCAN": 20}, "largest_force_ev_per_angstrom": 0.018, "relaxed_positions_of_atoms_that_moved_over_0.15_angstrom": {"O8": [7.35, 5.88, 9.32], "O11": [5.34, 6.21, 7.39], "O12": [2.52, 11.31, 7.68], "O13": [1.19, 10.96, 2.27], "O14": [10.46, 5.13, 1.86], "O16": [8.07, 5.29, 6.84], "O17": [10.44, 3.9, 10.63], "O20": [3.6, 6.64, 1.46], "O21": [10.45, 7.34, 6.67], "O27": [0.71, 2.54, 2.85], "O28": [10.1, 6.34, 9.38], "O30": [0.7, 7.03, 0.61], "O32": [8.25, 3.52, 2.38], "O34": [9.64, 1.54, 0.9], "O36": [9.43, 0.53, 9.61], "O39": [2.01, 5.49, 9.37], "O40": [3.71, 10.37, 10.07], "O41": [3.13, 4.91, 3.58], "O43": [1.28, 1.45, 5.28], "O48": [7.05, 8.56, 8.72], "O49": [8.98, 9.32, 10.68], "O56": [1.46, 8.01, 8.75], "O61": [5.57, 7.99, 0.22], "O66": [9.6, 9.12, 8.33], "Ti75": [0.83, 5.45, 10.8], "Ti87": [8.17, 10.24, 8.89], "Ti94": [0.18, 8.38, 9.92], "Ti96": [5.99, 7.31, 9.22], "Ti98": [4.06, 4.98, 1.0], "Ti99": [9.72, -0.33, 0.87], "Ti102": [9.94, 3.27, 1.77], "Ti103": [5.66, 3.77, 9.72], "Ti106": [8.87, 5.02, 8.61], "Ti108": [10.17, 2.18, 9.61], "Pt109": [7.72, 6.38, 0.47]}}]}